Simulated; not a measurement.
{"formula": "SrMg2Ga2N4", "space_group": "Cm", "property": "surface energy and band edges", "of": {"face": "(2 0 -1)", "terminations": ["Sr, with N at 0.89 Å beneath it as cut", "GaN, with N at 1.18 Å beneath it as cut"]}, "method": {"name": "r²SCAN on a slab", "program": "dft"}, "notes": ["The cut breaks 20.3 Sr–N (2.89 to 3.00 Å), 5.1 Ga–N (2.05 Å) and 5.1 Mg–N (2.16 Å) bonds per nm², for the two new faces together.", "The slab's two sides differ, so its energy and stress are their means, and any pair of numbers is in the order of the terminations.", "The slab is bare and stoichiometric. A learned potential (PET-OMat) chose its cut.", "The remaining notes are on the crystal's structure and ground state.", "The gap in r²SCAN is typically 20 to 30% too narrow, by our tests."], "caution": "Some of these results are doubtful; see the notes after them.", "values": {"mean_surface_energy_J_per_m2": null, "ionisation_energy_eV": null, "electron_affinity_eV": null}, "structure": {"cell": {"a": 11.745, "b": 3.339, "c": 8.31, "beta": 134.86}, "sites": [["Sr", "2a", 0, 0, 0], ["Mg", "2a", 0.1823, 0, 0.5488], ["Mg", "2a", 0.6424, 0, 0.8178], ["Ga", "2a", 0.3727, 0, 0.1779], ["Ga", "2a", 0.8181, 0, 0.4563], ["N", "2a", 0.2605, 0, 0.8577], ["N", "2a", 0.4048, 0, 0.6373], ["N", "2a", 0.5976, 0, 0.3474], ["N", "2a", 0.785, 0, 0.1925]], "relaxed_in": "r²SCAN", "starting_structure": "a calculated one from the Materials Project", "slab": {"atoms": 36, "thickness_A": 23.5, "surface_cell": {"a": 3.34, "b": 6.12, "gamma": 105.8}}}, "ground_state": {"method": "r²SCAN", "program": "dft", "energy_above_hull_meV_per_atom": 0, "magnetic_order": "none"}, "notes_on_the_results": {"notes": ["As cut, the slab has an electric field inside, from a polar cut or from charge that passes between its sides, and it wasn't relaxed. Another termination of this face needn't have one. Such a field tilts a slab's levels, and makes its energy depend on its thickness. So its figures are unreliable, and none is given as a value."], "on_the_method": {"known_error": "None applies, since it gives no value."}}, "run_times": {"this_property": ["The learned potential PET-OMat, first guess at the structure, which DFT may not use (9 atoms): 11 s on 4 vCPUs (AMD EPYC).", "The learned potential PET-OMat, screening and relaxations of candidate slabs, 5 runs (at most 128 atoms): from 41 s (1 face) to 6.5 min (15 faces) on 16 vCPUs, summing to 10 min.", "r²SCAN single point, 27 runs: from 17 s (18 atoms, 180 k-points) to 5.5 min (90 atoms, 63 k-points, cell with vacuum) on 16 vCPUs, summing to 36 min.", "r²SCAN single point, 7 runs: from 9 s (9 atoms, 108 k-points) to 21 s (18 atoms, 60 k-points) on 4 vCPUs (AMD EPYC), summing to 1.9 min.", "r²SCAN relaxation in a fixed cell, 4 runs (cell with vacuum): from 26 s (54 atoms, 6 k-points, 5 steps) to 83 s (90 atoms, 12 k-points, 6 steps) on 16 vCPUs (AMD EPYC), summing to 3.0 min.", "r²SCAN single point (9 atoms, 135 k-points): 9 s on 4 vCPUs (Intel Xeon).", "r²SCAN single point (18 atoms, 972 k-points): 74 s on 16 vCPUs (AMD EPYC).", "r²SCAN single point with band energies, 2 runs (90 atoms, bands at 20 k-points, cell with vacuum): 2.3 min (9 k-points) and 2.7 min (20 k-points) on 16 vCPUs (AMD EPYC).", "r²SCAN single point with band energies, 2 runs (9 atoms, bands at 1 k-point): 8 s (81 k-points) and 8 s (72 k-points) on 4 vCPUs (AMD EPYC).", "HSE06 single point with band energies (9 atoms, 81 k-points, bands at 1 k-point): 14 s on 16 vCPUs (AMD EPYC).", "HSE06 single point, 2 runs (cell with vacuum): 94 s (63 atoms, 4 k-points) and 2.6 min (54 atoms, 6 k-points) on 16 vCPUs (AMD EPYC).", "Together these used 16 vCPU-hours.", "These runs were for 8 cuts of its faces together."]}}